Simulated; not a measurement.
{"formula": "Sr3CuFe2O8", "space_group": "Pmmm", "property": "surface energy and work function", "of": {"face": "(0 1 0)", "terminations": ["CuFe2O5, with Sr3O3 at 1.93 Å beneath it as cut", "Sr3O3, with CuFe2O5 at 1.93 Å beneath it as cut"]}, "method": {"name": "r²SCAN on a slab", "program": "dft", "known_error": "In our r²SCAN tests on four faces of Fe and Ni, work functions were 0.25 to 1.0 eV too low, and Fe's mean surface energy matched measurement; other magnets' are untested."}, "notes": ["The slab was started in the crystal's magnetic order, and no other was tried at the face.", "The surface stress is rough: in our test on one face of a metal, it went from 0.8 to 1.9 N/m with the mesh and the thickness.", "The moments are sizes, for each element's outermost atoms, however deep those lie. Each is within a sphere whose radius is about 0.4 of its atom's shortest bond, so a change in that bond at the face changes the value by that alone.", "The cut breaks 23.1 Sr–O (2.66 to 2.74 Å), 4.6 Fe–O (1.93 Å) and 2.3 Cu–O (1.93 Å) bonds per nm², for the two new faces together.", "The slab's two sides differ, so its energy and stress are their means, and any pair of numbers is in the order of the terminations.", "The slab's atoms weren't shaken in DFT, so any distortion that orders the orbitals at the face may have been missed. In our tests with a U on six faces whose ions have a choice of orbitals, shaking lowered two surface energies, by 12 and 23%.", "The slab is bare and stoichiometric. A learned potential (PET-OMat) chose its cut and starting positions, from which r²SCAN relaxed it, with its middle held. A reconstruction may have been missed, and no other thickness was tried.", "The remaining notes are on the crystal's structure and ground state.", "r²SCAN binds monovalent Cu in oxides too weakly against divalent Cu and the metal, by about 0.1 eV for each Cu atom in our test against measurement. So it makes Cu₂O unstable against CuO and Cu, though the real one is stable.", "Without a U, r²SCAN can turn an insulating oxide or halide with moments into a metal.", "r²SCAN can give a metal moments that are too large, or that the real one lacks, and can choose the wrong order."], "caution": "Some of these results are doubtful; see the notes after them.", "structure": {"cell": {"a": 3.755, "b": 3.868, "c": 11.53}, "sites": [["Sr", "1a", 0, 0, 0], ["Sr", "2q", 0, 0, 0.3271], ["Cu", "1h", 0.5, 0.5, 0.5], ["Fe", "2t", 0.5, 0.5, 0.168], ["O", "1d", 0.5, 0, 0.5], ["O", "1f", 0.5, 0.5, 0], ["O", "2r", 0, 0.5, 0.1689], ["O", "2s", 0.5, 0, 0.1663], ["O", "2t", 0.5, 0.5, 0.3374]], "relaxed_in": "r²SCAN", "starting_structure": "a calculated one, made by putting other elements into a structure from the Materials Project or the Crystallography Open Database and relaxing it with the learned potential PET-OMat", "slab": {"atoms": 84, "thickness_A": 11.6, "surface_cell": {"a": 3.75, "b": 23.06, "gamma": 90.0}}}, "values": {"mean_surface_energy_J_per_m2": 1.13, "work_function_eV": [5.91, 2.71], "mean_tensile_surface_stress_averaged_over_directions_N_per_m": 2.5, "outer_atoms_move_out_from_slab_middle_A": [{"Cu": -0.08, "Fe": -0.04, "O": 0.0}, {"Sr": -0.15, "O": 0.02}], "moment_within_spheres_of_topmost_atoms_μB": [{"Fe": 3.25}, {"Fe": 3.25}], "their_moment_within_spheres_in_the_crystal_μB": [{"Fe": 3.19}, {"Fe": 3.19}]}, "ground_state": {"method": "r²SCAN", "program": "dft", "energy_above_hull_meV_per_atom": 14, "magnetic_order": "antiferromagnetic"}, "notes_on_the_results": {"notes": ["In r²SCAN+U (U = 2.5 eV on Fe) the crystal is a metal. Here it's relaxed and cut without the U, which our slabs keep only for closed shells, or for magnets with a clear gap. The slab's d or f electrons may still have settled in other orbitals than the crystal's, which isn't checked directly.", "The remaining notes are on the crystal's structure and ground state.", "The crystal's relaxation began in space group Pmm2 with 14 atoms in the primitive cell, and ended within 0.03 Å of the higher symmetry of space group Pmmm."]}, "run_times": {"this_property": ["The learned potential PET-OMat, first guess at the structure, which DFT may not use (28 atoms): 9 s on 4 vCPUs (AMD EPYC).", "The learned potential PET-OMat, screening and relaxations of candidate slabs, 4 runs: from 51 s (at most 96 atoms, 1 face) to 4.8 min (at most 151 atoms, 7 faces) on 16 vCPUs (Intel Xeon), summing to 8.8 min.", "r²SCAN relaxation in a fixed cell, 4 runs (spin-polarised, cell with vacuum): from 83 s (28 atoms, 100 k-points, 6 steps) to 7.3 min (84 atoms, 20 k-points, 8 steps) on 16 vCPUs (AMD EPYC), summing to 18 min.", "r²SCAN single point, 8 runs (spin-polarised): from 90 s (28 atoms, 630 k-points) to 5.4 min (84 atoms, 45 k-points, cell with vacuum) on 16 vCPUs, summing to 24 min.", "Together these used 13 vCPU-hours.", "These runs were for 4 cuts of its faces together."]}}